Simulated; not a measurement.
{"formula": "Ba2Ta3WO12", "space_group": "R-3m", "property": "relaxed structure and formation energy", "method": {"name": "r²SCAN+U (U = 3 eV on W)", "program": "dft", "known_error": "On oxides and halides with a U in our tests, it missed measured formation enthalpies by 0.03 eV per atom and volumes by 1% on average. Its competing phases and elements may have used any of our builds. Put on one zero, their energies agreed within 0.13 meV per atom in nine of ten, but about one magnetic run in fifty ended in another state."}, "notes": ["A learned potential took the relaxation's first steps, and DFT finished it. No distortion of lower symmetry was looked for, except any that an order of spins or orbitals brings, so the crystal may be unstable against one.", "The values with spin–orbit coupling rest on a further run, with no atom moved and the spins started along c. All the others leave it out.", "The hull is built from a list of measured and predicted phases of these elements, in the same method. Most of those were relaxed by a learned potential and then loosely by DFT, which in a few left the potential's cell as it was.", "The energies of the metals with a U, and of O₂, F₂ and Cl₂, each have a shift that is fitted to measured formation enthalpies.", "A label such as O1 counts that element's sites, in the structure's order.", "The formation energy is relative to bcc Ba, bcc Ta, W's fitted energy and O₂'s fitted energy.", "Our list of phases has no other structure of this formula, so none was compared.", "Its gap is called direct or indirect in the zone of the magnetic cell, which is twice as large as the crystal's primitive cell and folds its bands.", "The formation energy isn't corrected for spin–orbit coupling.", "The gap in r²SCAN+U may be too narrow, but a U on Mo or W can also open a gap in a crystal that is really a metal.", "The magnetic orders were compared without spin–orbit coupling, which is strong on W, and can change which is lowest.", "r²SCAN+U can choose the wrong magnetic order, or give one to a crystal that really has none.", "A U can give moments to a compound with one d electron that really has none, as it does the metal SrVO₃, and VO₂, whose ions really pair."], "caution": "Some of these results are doubtful; see the notes after them.", "structure": {"cell": {"a": 7.41, "c": 17.745}, "sites": [["Ba", "6c", 0, 0, 0.3284], ["Ta", "9d", 0.5, 0, 0.5], ["W", "3a", 0, 0, 0], ["O", "18h", 0.1229, 0.8771, 0.193], ["O", "18h", 0.1297, 0.8703, 0.9414]], "relaxed_in": "r²SCAN+U (U = 3 eV on W)", "before_relaxation": {"source": "a calculated one from the Alexandria database", "space_group": "R-3m", "cell": {"a": 7.495, "c": 18.069}, "sites": [["Ba", "6c", 0, 0, 0.3246], ["Ta", "9d", 0.5, 0, 0.5], ["W", "3a", 0, 0, 0], ["O", "18h", 0.1222, 0.8778, 0.192], ["O", "18h", 0.1302, 0.8698, 0.9407]]}}, "values": {"formation_energy_eV_per_atom": -3.064, "energy_above_hull_meV_per_atom": 107, "band_gap_eV": 1.81, "gap_is_direct": false, "least_direct_gap_eV": 1.88, "density_g_per_cm3": 7.05, "volume_Å3_per_atom": 15.63, "magnetic_order": "antiferromagnetic", "kind_of_order_is_decided_in_this_method": true, "net_moment_μB_per_formula_unit": 0.0, "band_gap_with_spin_orbit_eV": 1.63, "dimensions_of_bonding": 3, "is_polar": false, "nearest_neighbours_Å": {"W–O": 1.96, "Ta–O": 1.98, "Ba–O": 2.78}, "neighbours": {"Ba": "6 O (3 at 2.78 and 3 at 2.87 Å)", "Ta": "6 O at 1.98 Å [TaO₆ octahedron, angles 86 to 94°]", "W": "6 O at 1.96 Å [WO₆ octahedron, angles 85 to 95°]", "O1": "2 Ta at 1.98 Å (139° apart) and 1 Ba at 2.87 Å", "O2": "1 W at 1.96 Å, 1 Ta at 1.98 Å (W–O–Ta 136°) and 1 Ba at 2.78 Å"}, "shortest_distances_of_other_pairs_Å": {"Ba–Ta": 3.58, "Ta–W": 3.65, "Ta–Ta": 3.7}, "lowest_mixture_of_other_formulas": [{"formula": "BaTa2O6", "space_group": "Pbam", "share_of_atoms": 0.75, "formation_energy_eV_per_atom": -3.382, "structure_is_by_analogy": true}, {"formula": "BaWO4", "space_group": "I4_1/a", "share_of_atoms": 0.167, "formation_energy_eV_per_atom": -2.812, "structure_is_from": "the Materials Project"}, {"formula": "WO2", "space_group": "P4_2/mnm", "share_of_atoms": 0.083, "formation_energy_eV_per_atom": -1.988, "structure_is_from": "the Materials Project"}], "energy_above_that_mixture_meV_per_atom": 107}, "notes_on_the_results": {"notes": ["Through its 6 O, Ba shares faces with 3 Ta, and corners with 3 W. Through its 6 O, Ta shares faces with 2 Ba, and corners with 4 Ta (Ta–O–Ta 139°) and 2 W. Through its 6 O, W shares corners with 6 Ba and 6 Ta.", "The spins lie 7.3 Å or more apart and hardly couple, so they would be paramagnetic at all but the lowest temperatures.", "Occupations of the d shells' natural orbitals, out of 1 for each spin, with U = 3 eV on W: W, majority 0.96, 0.37 × 2, 0.28 × 2 and minority 0.36 × 2, 0.26 × 2, 0.19.", "The electrons with a U may settle in several states, and this is the lowest that a search found in this cell.", "Its band edges weren't searched for again with spin–orbit coupling, so its gap with that may be too wide."]}, "run_times": {"relaxation_and_ground_state": ["The learned potential PET-MAD, first guess at the structure, which DFT may not use (18 atoms): 12 s on 4 vCPUs (Intel Xeon).", "r²SCAN+U single point (18 atoms, 3×3×3 k-mesh, spin-polarised): 31 s on 4 vCPUs (AMD EPYC).", "r²SCAN+U search for the lowest filling of the orbitals, 2 runs (spin-polarised, light settings): 16 s (36 atoms, 4 k-points) and 98 s (18 atoms, 2×2×2 k-mesh) on 4 vCPUs (AMD EPYC).", "r²SCAN+U single point, 6 runs: from 9 s (18 atoms, 50 k-points, light settings) to 22 s (36 atoms, 16 k-points, spin-polarised, light settings) on 4 vCPUs (AMD EPYC), summing to 1.7 min.", "r²SCAN+U single point, 6 runs (spin-polarised): from 10 s (18 atoms, 5×5×5 k-mesh) to 27 s (36 atoms, 32 k-points, light settings) on 16 vCPUs (AMD EPYC), summing to 1.8 min.", "r²SCAN+U relaxation (18 atoms, 3×3×3 k-mesh, spin-polarised, 6 steps): 11 s on 16 vCPUs (AMD EPYC).", "r²SCAN+U single point with band energies, 3 runs (36 atoms, spin-polarised): from 15 s (16 k-points, bands at 8 k-points) to 44 s (98 k-points, bands at 27 k-points) on 16 vCPUs (AMD EPYC), summing to 95 s.", "r²SCAN+U+SOC single point with band energies (36 atoms, 16 k-points, bands at 8 k-points): 35 s on 16 vCPUs (AMD EPYC).", "Together these used 84 vCPU-minutes."]}}